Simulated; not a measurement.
{"formula": "Ca2MnInO5", "space_group": "P2_1", "property": "Bader charges", "method": {"name": "r²SCAN+U (U = 1.7 eV on Mn), with Bader's analysis of the density", "program": "our DFT code", "known_error": "In our tests on over 100 crystals, our DFT code's and VASP's mean charges of an element differed by 0.01 e in the median, and by about 0.3 e at most, in perchlorates, where our DFT code's match a calculation with all the electrons."}, "notes": ["Sites are numbered by element in the order of the structure's list, and are given only where an element's atoms differ by 0.05 e or more.", "A Bader charge is not an oxidation state: in a salt it's usually smaller, and in an alloy it also counts how the atoms share the space.", "Our own script averages the atoms' charges, and gives any maximum of the density on a bond between two like atoms of a non-metal or metalloid to those atoms.", "The remaining notes are on the crystal's structure and ground state.", "In our tests on oxides, the gap in r²SCAN with a U missed measured ones by 0.5 eV on average, and was about as often too wide as too narrow.", "r²SCAN+U can choose the wrong magnetic order, or give one to a crystal that really has none."], "values": {"mean_charges_e": {"Ca": 1.58, "Mn": 1.73, "In": 1.89, "O": -1.36}, "charges_of_unlike_sites_e": {"O1": -1.33, "O2": -1.39, "O3": -1.32, "O4": -1.37, "O5": -1.36}, "mean_basin_volumes_Å3": {"Ca": 11.8, "Mn": 8.8, "In": 11.6, "O": 13.8}}, "structure": {"cell": {"a": 3.274, "b": 10.751, "c": 6.612, "beta": 103.91}, "sites": [["Ca", "2a", 0.0482, 0, 0.1735], ["Ca", "2a", 0.1577, 0.6221, 0.2963], ["Mn", "2a", 0.4354, 0.7708, 0.9412], ["In", "2a", 0.2451, 0.3524, 0.4401], ["O", "2a", 0.0695, 0.3754, 0.1117], ["O", "2a", 0.2495, 0.9903, 0.5314], ["O", "2a", 0.2901, 0.7238, 0.6418], ["O", "2a", 0.4261, 0.3167, 0.7672], ["O", "2a", 0.4506, 0.1033, 0.9795]], "relaxed_in": "r²SCAN+U (U = 1.7 eV on Mn)", "starting_structure": "a calculated one from the Alexandria database"}, "ground_state": {"method": "r²SCAN+U", "program": "our DFT code", "energy_above_hull_meV_per_atom": 81, "magnetic_order": "antiferromagnetic"}, "notes_on_the_results": {"notes": ["The remaining notes are on the crystal's structure and ground state.", "The crystal's relaxation began in space group Cmc2_1 with 18 atoms in the primitive cell, and didn't keep that symmetry."]}, "run_times": {"this_property": ["Our DFT code, r²SCAN+U single point with Bader charges (36 atoms, 96 k-points, spin-polarised): 2.3 min on 16 vCPUs (AMD EPYC)."]}}